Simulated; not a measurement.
{"formula": "Ba6In2N", "space_group": "Fm-3m", "property": "relaxed structure and formation energy", "method": {"name": "r²SCAN", "program": "dft", "known_error": "On alloys and other crystals with few anions or none in our tests, it missed measured formation enthalpies by 0.05 eV per atom and volumes by 1.5% on average. Its competing phases and elements may have used any of our builds. Put on one zero, their energies agreed within 0.13 meV per atom in nine of ten, but about one magnetic run in fifty ended in another state."}, "notes": ["A learned potential took the relaxation's first steps, and DFT finished it. No distortion of lower symmetry was looked for, except any that an order of spins or orbitals brings, so the crystal may be unstable against one.", "The hull is built from a list of measured and predicted phases of these elements, in the same method. Most of those were relaxed by a learned potential and then loosely by DFT, which in a few left the potential's cell as it was.", "The states at the Fermi level are averaged over about 0.1 eV.", "The formation energy is relative to bcc Ba, tetragonal In and N₂ molecules.", "Our list of phases has no other structure of this formula, so none was compared.", "r²SCAN can give a metal moments that are too large, or that the real one lacks, and can choose the wrong order."], "structure": {"cell": {"a": 11.319}, "sites": [["Ba", "24e", 0.2379, 0, 0], ["In", "8c", 0.25, 0.25, 0.25], ["N", "4a", 0, 0, 0]], "relaxed_in": "r²SCAN", "before_relaxation": {"source": "a calculated one from the Alexandria database", "space_group": "Fm-3m", "cell": {"a": 11.398}, "sites": [["Ba", "24e", 0.2384, 0, 0], ["In", "8c", 0.25, 0.25, 0.25], ["N", "4a", 0, 0, 0]]}}, "values": {"formation_energy_eV_per_atom": -0.494, "energy_above_hull_meV_per_atom": 1, "cohesive_energy_eV_per_atom": 2.92, "band_gap_eV": 0.0, "states_at_fermi_level_per_eV_per_atom": 0.65, "unenhanced_sommerfeld_coefficient_mJ_per_K2_per_mol_of_atoms": 1.54, "density_g_per_cm3": 4.89, "volume_Å3_per_atom": 40.28, "magnetic_order": "ferromagnetic", "kind_of_order_is_decided_in_this_method": true, "net_moment_μB_per_formula_unit": 2.83, "dimensions_of_bonding": 3, "is_polar": false, "nearest_neighbours_Å": {"Ba–N": 2.69, "Ba–In": 4.0}, "neighbours": {"Ba": "1 N at 2.69 Å, 4 Ba at 3.81 Å and 4 In at 4.00 Å", "In": "12 Ba at 4.00 Å [cuboctahedron]", "N": "6 Ba at 2.69 Å [NBa₆ octahedron]"}, "lowest_mixture_of_other_formulas": [{"formula": "Ba28In11", "space_group": "Imm2", "share_of_atoms": 0.51, "formation_energy_eV_per_atom": -0.395, "structure_is_by_analogy": true}, {"formula": "Ba3InN", "space_group": "C2/m", "share_of_atoms": 0.392, "formation_energy_eV_per_atom": -0.602, "structure_is_from": "our own calculations"}, {"formula": "Ba2N", "space_group": "R-3m", "share_of_atoms": 0.098, "formation_energy_eV_per_atom": -0.59, "structure_is_from": "the Materials Project"}], "energy_above_that_mixture_meV_per_atom": 1}, "notes_on_the_results": {"notes": ["The relaxed crystal is itself among the listed phases, one from Alexandria."]}, "run_times": {"relaxation_and_ground_state": ["The learned potential PET-MAD, first guess at the structure, which DFT may not use (9 atoms): 12 s on 4 vCPUs (Intel Xeon).", "r²SCAN single point, 4 runs (9 atoms): from 9 s (3×3×3 k-mesh, spin-polarised) to 16 s (128 k-points, spin-polarised, light settings) on 4 vCPUs (AMD EPYC), summing to 48 s.", "r²SCAN single point, 4 runs (spin-polarised, light settings): from 12 s (18 atoms, 64 k-points) to 46 s (36 atoms, 32 k-points) on 16 vCPUs (AMD EPYC), summing to 87 s.", "r²SCAN relaxation, 4 runs: from 9 s (9 atoms, 7×7×7 k-mesh, 3 steps) to 72 s (18 atoms, 108 k-points, spin-polarised, 7 steps) on 16 vCPUs (AMD EPYC), summing to 1.7 min.", "r²SCAN relaxation (9 atoms, 5×5×5 k-mesh, 5 steps): 25 s on 4 vCPUs (AMD EPYC).", "r²SCAN single point (9 atoms, 5×5×5 k-mesh, spin-polarised, light settings): 51 s on 4 vCPUs (AMD EPYC).", "r²SCAN single point with band energies (9 atoms, 6×6×6 k-mesh, bands at 29 k-points, spin-polarised): 15 s on 16 vCPUs (AMD EPYC).", "Together these used 64 vCPU-minutes."]}}